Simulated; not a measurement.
{"material": "GeI₂ on GaS", "family": "stacked monolayers of unlike semiconductors", "design": {"first": "GaS", "second": "GeI2"}, "what": "The band offsets of one monolayer on another. The barrier for an electron is the second sheet's conduction edge less the first's, and for a hole the first's valence edge less the second's. Where a sheet's two faces are of different elements, the one named last faces the other sheet. A polar sheet's free structure may be given either way up. No sheet's stability was tested. Structures are Cartesian, in Å.", "method": "Each free sheet is relaxed in r²SCAN+rVV10 within its structure type, after a rough relaxation in PBEsol. Its band edges against the vacuum are HSE06's, with r²SCAN's shift by spin–orbit coupling. A slightly strained common cell, relaxed in r²SCAN+rVV10, adds the dipole that joining makes. It stands for a twisted or incommensurate stack, on which the spacing and binding depend. The sheets' mixing of states and screening of each other are left out, as are excitons, and an alloy is one ordered cell. All is in VASP, without spin polarisation.", "check_against_measurements": {"summary": "No barrier for electrons was scored against a measurement in this family. Five between dichalcogenides of Mo, W or Pt were missed by 0.07 eV on average (Baranowski 2017, Li 2021, Catanzaro 2023, Zhao 2024, Zhang 2025). The one that was found for another sheet, from MoS₂ into BN, is converted from two measurements for holes that disagree (Xing 2020, Huberich 2026), and the calculation is 1.3 eV under their mean. The barrier for holes failed its check, mostly through doubtful measurements that it missed by up to 2.8 eV, as from WSe₂ into SnS₂ (Zribi 2019). It was 0.4 to 0.5 eV too small into BN from three dichalcogenides (Ulstrup 2019, Sushko 2020, Magorrian 2022), and 0.4 too large from MoSe₂ into PbI₂ (Xiao 2020). From WS₂ into GaS it is 0.97 eV, against 0.58 for stoichiometric GaS and 0.92 for a sulphur-poor film (Lu 2021). The least change below is a guess from those misses. No binding energy was checked.", "properties": {"barrier for electrons": {"bar": "unchecked", "least_change_taken_as_resolved": "0.6 eV"}}, "failed": {"barrier for holes": "an error in a change of 1.12 eV, against a bar of 0.35 and 1.07 for predicting no change, mostly through three doubtful measurements among nine"}}, "caution": "Some of these results are doubtful; see the notes after them.", "first": {"name": "GaS", "formula": "GaS", "structure_type": "like GaSe, with pairs of bonded cations", "edges_against_the_facing_vacuum_eV": {"r2SCAN": {"valence": -6.477, "conduction": -3.628}, "HSE06": {"valence": -6.811, "conduction": -3.51}, "HSE06_with_spin_orbit_shift": {"valence": -6.807, "conduction": -3.509}}, "edges_in_this_cell's_zone": ["0.34 Å⁻¹ from Γ", "M"], "gap_eV": 3.297, "least_direct_gap_eV": 3.82, "vacuum_rise_from_far_to_facing_side_eV": 0.0, "before_relaxing": {"symbols": ["S", "Ga", "Ga", "S"], "cell": [[3.4958, 0.0, 0.0], [-1.7479, 3.027452, 0.0], [0.0, 0.0, 18.517846]], "positions": [[0.0, 2.018301, 7.0], [0.0, 0.0, 8.038923], [0.0, 0.0, 10.478923], [0.0, 2.018301, 11.517846]]}, "relaxed": {"symbols": ["S", "Ga", "Ga", "S"], "cell": [[3.574396, 0.0, 0.0], [-1.787198, 3.095518, 0.0], [0.0, 0.0, 18.595889]], "positions": [[-0.0, 2.063679, 7.0], [-0.0, 0.0, 8.078039], [-0.0, 0.0, 10.51785], [-0.0, 2.063679, 11.595889]]}}, "second": {"name": "GeI2", "formula": "GeI2", "structure_type": "octahedra, like CdI₂", "edges_against_the_facing_vacuum_eV": {"r2SCAN": {"valence": -6.037, "conduction": -3.591}, "HSE06": {"valence": -6.323, "conduction": -3.517}, "HSE06_with_spin_orbit_shift": {"valence": -6.225, "conduction": -3.56}}, "edges_in_this_cell's_zone": ["0.31 Å⁻¹ from Γ", "Γ"], "gap_eV": 2.665, "least_direct_gap_eV": 3.06, "vacuum_rise_from_far_to_facing_side_eV": -0.0, "before_relaxing": {"symbols": ["I", "Ge", "I"], "cell": [[3.7037, 0.0, 0.0], [-1.85185, 3.207498, 0.0], [0.0, 0.0, 16.922763]], "positions": [[-0.0, 2.138332, 7.0], [0.0, 0.0, 8.461381], [1.85185, 1.069166, 9.922763]]}, "relaxed": {"symbols": ["I", "Ge", "I"], "cell": [[4.22701, 0.0, 0.0], [-2.113505, 3.660698, 0.0], [0.0, 0.0, 17.496438]], "positions": [[-0.0, 2.440465, 7.0], [-0.0, 0.0, 8.748219], [2.113505, 1.220233, 10.496438]]}}, "alignment": "type I, with both carriers lowest in GeI₂", "barriers_from_first_into_second_eV": {"electron": -0.075, "hole": -0.557}, "stack": {"principal_strains": [[0.0121, 0.0121], [-0.0117, -0.0117]], "spacing_A": 3.605, "rigid_binding_meV_per_A2": 11.22, "rise_of_second_sheet_by_the_dipole_eV": -0.024, "before_relaxing": {"symbols": ["S", "Ga", "Ga", "S", "S", "Ga", "Ga", "S", "S", "Ga", "Ga", "S", "S", "Ga", "Ga", "S", "I", "Ge", "I", "I", "Ge", "I", "I", "Ge", "I"], "cell": [[7.235609, 0.0, 0.0], [-3.617804, 6.266221, 0.0], [0.0, 0.0, 25.629327]], "positions": [[-0.0, 2.088741, 7.0], [0.0, 0.0, 8.078039], [0.0, 0.0, 10.51785], [-0.0, 2.088741, 11.595889], [-1.808902, 5.221851, 7.0], [-1.808902, 3.133111, 8.078039], [-1.808902, 3.133111, 10.51785], [-1.808902, 5.221851, 11.595889], [3.617804, 2.088741, 7.0], [3.617804, 0.0, 8.078039], [3.617804, 0.0, 10.51785], [3.617804, 2.088741, 11.595889], [1.808902, 5.221851, 7.0], [1.808902, 3.133111, 8.078039], [1.808902, 3.133111, 10.51785], [1.808902, 5.221851, 11.595889], [2.72187, 0.17, 18.629327], [3.927804, 2.25874, 16.881108], [1.515935, 2.25874, 15.132889], [-0.895935, 2.258741, 18.629327], [0.31, 4.347481, 16.881108], [-2.10187, 4.347481, 15.132889], [2.72187, 4.347481, 18.629327], [0.31, 0.17, 16.881108], [5.133739, 0.17, 15.132889]]}, "relaxed": {"symbols": ["S", "Ga", "Ga", "S", "S", "Ga", "Ga", "S", "S", "Ga", "Ga", "S", "S", "Ga", "Ga", "S", "I", "Ge", "I", "I", "Ge", "I", "I", "Ge", "I"], "cell": [[7.235609, 0.0, 0.0], [-3.617804, 6.266221, 0.0], [0.0, 0.0, 25.703211]], "positions": [[-0.000781, 2.089142, 7.000775], [-0.00073, 0.000548, 8.058727], [-0.001881, 0.001629, 10.499181], [-0.006553, 2.088791, 11.562802], [-1.80809, 5.222526, 7.002103], [-1.809606, 3.133167, 8.059342], [-1.810559, 3.132011, 10.501426], [-1.805369, 5.229896, 11.548975], [3.617873, 2.088918, 7.0], [3.619231, 0.001061, 8.059119], [3.620996, 0.003227, 10.50009], [3.619171, 2.089212, 11.568514], [1.809017, 5.220378, 7.001451], [1.808797, 3.131444, 8.05967], [1.809148, 3.129255, 10.502346], [1.810533, 5.213266, 11.556737], [2.719812, 0.166553, 18.703211], [3.928093, 2.257176, 16.929865], [1.522851, 2.260109, 15.158794], [-0.892735, 2.258844, 18.702009], [0.309433, 4.348901, 16.932846], [-2.106546, 4.334864, 15.172347], [2.720667, 4.350444, 18.702156], [0.310959, 0.171566, 16.933565], [5.130897, 0.180549, 15.163042]]}}, "notes_on_the_results": {"warnings": ["One barrier is too near zero for this method to settle the type of alignment."]}, "run_times": ["r²SCAN+rVV10 relaxation of a free sheet in VASP, on 9×9 k-points (4 atoms): 364 s on 16 vCPUs (AMD EPYC).", "r²SCAN and HSE06 bands of a free sheet in VASP, on 18×18 k-points (4 atoms): 616 s on 16 vCPUs (AMD EPYC).", "r²SCAN bands of a free sheet with spin–orbit coupling in VASP, on 36×36 k-points (4 atoms): 1,015 s on 16 vCPUs (AMD EPYC).", "r²SCAN+rVV10 relaxation of a free sheet in VASP, on 8×8 k-points (3 atoms): 462 s on 16 vCPUs (AMD EPYC).", "r²SCAN and HSE06 bands of a free sheet in VASP, on 12×12 k-points (3 atoms): 121 s on 16 vCPUs (AMD EPYC).", "r²SCAN bands of a free sheet with spin–orbit coupling in VASP, on 24×24 k-points (3 atoms): 313 s on 16 vCPUs (AMD EPYC).", "r²SCAN+rVV10 search for the stack's spacing in VASP, on 3×3 k-points (25 atoms): 844 s on 16 vCPUs (AMD EPYC).", "r²SCAN+rVV10 relaxation of the stack in VASP, on 3×3 k-points (25 atoms): 1,209 s on 16 vCPUs (Intel Xeon).", "r²SCAN+rVV10 energy and dipole of the stack in VASP, on 3×3 k-points (25 atoms): 389 s on 16 vCPUs (AMD EPYC).", "r²SCAN+rVV10 energy and dipole of the stack's lower sheet in VASP, on 3×3 k-points (16 atoms): 327 s on 16 vCPUs (AMD EPYC).", "r²SCAN+rVV10 energy and dipole of the stack's upper sheet in VASP, on 3×3 k-points (9 atoms): 193 s on 16 vCPUs (AMD EPYC)."]}